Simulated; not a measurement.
{"formula": "C12H11CdCl2N5O3", "space_group": "P-1", "property": "vacancy", "of": {"defect": "C vacancy", "charge": 0}, "method": {"name": "r²SCAN+rVV10 supercell, relaxed in a fixed cell", "program": "dft", "known_error": "In 25 pure metals the vacancy's energy was 0.3 eV from the measured one on average and up to 1.1 eV off, and five vacancies other than O's in compounds with a gap were 0.2 to 1.1 eV too low; no alloy or metallic compound was checked, and of magnetic compounds only two oxides, whose O vacancies were 0.3 and 0.9 eV too high."}, "notes": ["Only the neutral defect was calculated, though in a crystal with a gap a charged one may cost less.", "An element's sites are numbered in the order in which the structure lists them.", "The remaining notes are on the crystal's structure and ground state.", "The gap in r²SCAN+rVV10 is typically 20 to 30% too narrow, by our tests."], "structure": {"cell": {"a": 7.153, "b": 9.149, "c": 11.325, "alpha": 82.58, "beta": 90.02, "gamma": 88.43}, "sites": [["Cd", "2i", 0.2498, 0.4171, 0.4957], ["C", "2i", 0.0755, -0.0003, 0.7284], ["C", "2i", 0.1076, 0.144, 0.6801], ["C", "2i", 0.1283, 0.8873, 0.6631], ["C", "2i", 0.2132, 0.9217, 0.5531], ["C", "2i", 0.2231, 0.5755, 0.076], ["C", "2i", 0.2272, 0.4652, 0.0018], ["C", "2i", 0.2421, 0.0693, 0.511], ["C", "2i", 0.3167, 0.5173, 0.8956], ["C", "2i", 0.3318, 0.8314, 0.0662], ["C", "2i", 0.3369, 0.1101, 0.3976], ["C", "2i", 0.367, 0.6598, 0.9068], ["C", "2i", 0.4713, 0.7624, 0.8233], ["O", "2i", 0.0862, 0.2894, 0.1288], ["O", "2i", 0.1642, 0.2381, 0.9527], ["O", "2i", 0.5039, 0.8901, 0.8353], ["N", "2i", 0.1548, 0.3224, 0.0296], ["N", "2i", 0.1873, 0.1776, 0.5743], ["N", "2i", 0.3072, 0.6928, 0.0175], ["N", "2i", 0.3727, 0.2472, 0.3692], ["N", "2i", 0.4676, 0.3042, 0.2734], ["H", "2i", 0.0103, 0.9755, 0.8147], ["H", "2i", 0.0692, 0.2366, 0.7268], ["H", "2i", 0.1026, 0.7737, 0.6969], ["H", "2i", 0.1651, 0.5759, 0.164], ["H", "2i", 0.2569, 0.836, 0.5002], ["H", "2i", 0.2589, 0.9215, 0.0109], ["H", "2i", 0.2756, 0.8182, 0.156], ["H", "2i", 0.3383, 0.4559, 0.8215], ["H", "2i", 0.3775, 0.0249, 0.3436], ["H", "2i", 0.4796, 0.8558, 0.0693], ["H", "2i", 0.4841, 0.4142, 0.2739], ["Cl", "2i", 0.0463, 0.5256, 0.648], ["Cl", "2i", 0.433, 0.6217, 0.3687]], "relaxed_in": "r²SCAN+rVV10", "starting_structure": "a measured one from the Crystallography Open Database"}, "values": {"formation_energy_with_its_atom_put_in_its_element_eV": null, "element_as": null, "change_of_net_moment_muB": null}, "ground_state": {"method": "r²SCAN+rVV10", "program": "dft", "energy_above_hull_meV_per_atom": 327, "magnetic_order": "none"}, "notes_on_the_results": {"notes": ["Its energy isn't settled. Of the 86 atoms over 5.0 Å away, it moves 12 by more than the 0.5 Å that is allowed. The largest such move is H's 0.85 Å, so the supercell may be too small for it, or the crystal unstable. In a supercell of 136 atoms that repeats every 11.5 Å, the calculation gave 0.04 eV for the vacancy on C10, against graphite (space group P6_3/mmc). A lone vacancy's energy in this crystal may be very different, so nothing here counts as a value. A learned potential (PET-OMat) gave DFT its first guess.", "The remaining notes are on the crystal's structure and ground state.", "Its volume ends 6% smaller than in the measured structure from which it began. The calculation leaves out thermal and zero-point expansion."]}, "run_times": {"this_property": ["The learned potential PET-OMat, relaxations of a supercell with a vacancy (135 atoms, 12 defect positions): 16 min on 16 vCPUs (AMD EPYC).", "r²SCAN+rVV10 relaxation in a fixed cell, 16 runs (8 k-points): from 39 s (135 atoms, 9 steps) to 4.2 min (135 atoms, spin-polarised, 8 steps) on 16 vCPUs, summing to 30 min.", "r²SCAN+rVV10 single point, 34 runs: from 16 s (68 atoms, 16 k-points) to 1.8 min (135 atoms, 8 k-points, spin-polarised) on 16 vCPUs, summing to 27 min.", "Together these used 19 vCPU-hours.", "Its runs, timed or not, include those on the perfect crystal, but not any shared ones behind its element's energy."]}}